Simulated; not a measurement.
{"formula": "MgCo6As4", "space_group": "P-6m2", "property": "magnetic ground state among collinear orders", "method": {"name": "r²SCAN", "program": "dft", "known_error": "On metals of V to Ni other than oxides and halides in our tests, it told rightly whether a magnet has a net moment or is an antiferromagnet in 82 of 96, made strong magnets' net moments 14% too large on average, and gave moments to 13 of 22 that have no magnetic order. Its competing phases and elements may have used any of our builds. Put on one zero, their energies agreed within 0.13 meV per atom in nine of ten, but about one magnetic run in fifty ended in another state."}, "notes": ["The moments are spins alone, and a site's is that within a sphere whose radius is about 0.4 of its atom's shortest bond.", "A label such as Co1 counts that element's sites, in the structure's order.", "r²SCAN puts the magnetic metals Cr, Fe and Co too low in energy beside many of their compounds, so one that has been made can seem unstable, most of all where that element is among its competing phases.", "Plain r²SCAN's moments in the antiferromagnetic metals that we tested were about right where the measured ones are large, but 1 to 2 μB too high where those are about 2 μB or less. Plain r²SCAN also gives moments, small or large, to many metals that have no magnetic order."], "caution": "Some of these results are doubtful; see the notes after them.", "structure": {"cell": {"a": 6.817, "c": 3.51}, "sites": [["Mg", "1a", 0, 0, 0], ["Co", "3j", 0.5359, 0.4641, 0], ["Co", "3k", 0.2016, 0.7984, 0.5], ["As", "1c", "1/3", "2/3", 0], ["As", "3k", 0.8176, 0.1824, 0.5]], "relaxed_in": "r²SCAN", "starting_structure": "a calculated one, made by putting other elements into a structure from the Materials Project or the Crystallography Open Database and relaxing it with the learned potential PET-OMat"}, "values": {"magnetic_order": "antiferromagnetic", "kind_of_order_is_decided_in_this_method": true, "net_moment_μB_per_formula_unit": 0.0, "site_moments_μB": {"Co1": [1.03, -1.03, 0.88, -0.88], "Co2": [0.64, -0.64, 0.49, -0.49], "As2": [0.03, -0.03, 0.0]}, "list_of_orders": [{"order": "the ground state's order (spins opposed in 2/3 of the Co1–Co1 pairs at 2.67 Å, none of the Co2–Co2 pairs at 2.71 Å, none of the Co1–Co2 pairs at 2.73 Å and none of the Co1–Co1 pairs at 4.14 Å)", "energy_meV_per_magnetic_atom": -5.7}, {"order": "parallel spins (0.4 to 0.7 μB on Co)", "energy_meV_per_magnetic_atom": 0}, {"order": "spins opposed in none of the Co1–Co1 pairs at 2.67 Å, half of the Co1–Co2 pairs at 2.73 Å and 2/3 of the Co1–Co1 pairs at 4.14 Å (0.5 to 1.0 μB on only 2/3 of the Co)", "energy_meV_per_magnetic_atom": 3.2}]}, "ground_state": {"method": "r²SCAN", "program": "dft", "energy_above_hull_meV_per_atom": 67}, "notes_on_the_results": {"notes": ["By their coarse meshes of k-points, the list's energies can be several meV off.", "Spins are opposed in 2/3 of the Co1–Co1 pairs at 2.67 Å and in none of the Co1–Co2 pairs at 2.74 Å. The spins form (100) layers 2.1 to 3.8 Å apart, two up and two down.", "This is the lowest state found from 16 collinear starts. The list's distances and energies, per magnetic atom, are from rougher runs with fewer k-points, on the structure relaxed from parallel spins. With the two compared states relaxed and with the full k-points, this state lies 9.0 meV per magnetic atom below parallel spins. The list leaves out further states, from +10.3 up. The atoms that count as magnetic here are 2/3 of the Co."]}}